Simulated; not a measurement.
{"formula": "CoP4O11", "space_group": "P-1", "property": "electric field gradients and quadrupole couplings", "method": {"name": "r²SCAN+U (U = 2.3 eV on Co)", "program": "dft", "known_error": "In our tests on 74 crystals, none a known magnet or with a U, 83 quadrupole couplings lay typically 10% from the measured ones, but small ones can be far off, and in four salts with nearly degenerate d orbitals Fe's Mössbauer splittings were mostly 1.6 to 3 times too large."}, "notes": ["The gradients are for atoms at rest. Vzz is the tensor's principal value of largest size. A coupling is the size of eQVzz/h, for the isotope's tabulated quadrupole moment Q (Stone, IAEA, INDC(NDS)-0833, 2021). A site's number counts its element's sites in the structure's order.", "The gradients are those of the magnetic state, whose order, uneven filling of the orbitals or slight distortion can give a site a gradient or an asymmetry that the structure's symmetry forbids. Where it makes a site's atoms differ, the largest is given. An NQR line leaves out the hyperfine field of that order, which would split it.", "The remaining notes are on the crystal's structure and ground state.", "In our tests on oxides, the gap in r²SCAN with a U missed measured ones by 0.5 eV on average, and was about as often too wide as too narrow.", "r²SCAN+U can choose the wrong magnetic order, or give one to a crystal that really has none."], "caution": "The crystal's structure or ground state is in some doubt; see the notes after the results.", "values": {"sites": {"Co1": {"Vzz_1e21_V_per_m2": 8.82, "asymmetry": 0.23, "Vzz_axis": "at 53° to its shortest bond (to O)", "isotope": "59Co", "quadrupole_coupling_size_MHz": 89.5, "highest_NQR_line_MHz": 19.1}, "Co2": {"Vzz_1e21_V_per_m2": 8.68, "asymmetry": 0.5, "Vzz_axis": "at 61° to its shortest bond (to O)", "isotope": "59Co", "quadrupole_coupling_size_MHz": 88.1, "highest_NQR_line_MHz": 18.4}, "P1": {"Vzz_1e21_V_per_m2": -9.91, "asymmetry": 0.39}, "P2": {"Vzz_1e21_V_per_m2": -9.95, "asymmetry": 0.42}, "P3": {"Vzz_1e21_V_per_m2": -6.56, "asymmetry": 0.37}, "P4": {"Vzz_1e21_V_per_m2": -6.47, "asymmetry": 0.46}, "P5": {"Vzz_1e21_V_per_m2": -6.77, "asymmetry": 0.28}, "P6": {"Vzz_1e21_V_per_m2": -9.63, "asymmetry": 0.42}, "P7": {"Vzz_1e21_V_per_m2": -6.76, "asymmetry": 0.41}, "P8": {"Vzz_1e21_V_per_m2": -9.29, "asymmetry": 0.48}, "O1": {"Vzz_1e21_V_per_m2": 9.08, "asymmetry": 0.09, "isotope": "17O", "quadrupole_coupling_size_MHz": 5.62, "highest_NQR_line_MHz": 1.68}, "O2": {"Vzz_1e21_V_per_m2": 9.19, "asymmetry": 0.06, "isotope": "17O", "quadrupole_coupling_size_MHz": 5.69, "highest_NQR_line_MHz": 1.7}, "O3": {"Vzz_1e21_V_per_m2": 13.6, "asymmetry": 0.41, "isotope": "17O", "quadrupole_coupling_size_MHz": 8.44, "highest_NQR_line_MHz": 2.45}, "O4": {"Vzz_1e21_V_per_m2": 13.6, "asymmetry": 0.42, "isotope": "17O", "quadrupole_coupling_size_MHz": 8.4, "highest_NQR_line_MHz": 2.44}, "O5": {"Vzz_1e21_V_per_m2": 9.02, "asymmetry": 0.1, "isotope": "17O", "quadrupole_coupling_size_MHz": 5.58, "highest_NQR_line_MHz": 1.67}, "O6": {"Vzz_1e21_V_per_m2": 14.5, "asymmetry": 0.26, "isotope": "17O", "quadrupole_coupling_size_MHz": 8.97, "highest_NQR_line_MHz": 2.66}, "O7": {"Vzz_1e21_V_per_m2": 15.0, "asymmetry": 0.24, "isotope": "17O", "quadrupole_coupling_size_MHz": 9.29, "highest_NQR_line_MHz": 2.75}, "O8": {"Vzz_1e21_V_per_m2": 8.93, "asymmetry": 0.11, "isotope": "17O", "quadrupole_coupling_size_MHz": 5.53, "highest_NQR_line_MHz": 1.65}, "O9": {"Vzz_1e21_V_per_m2": 8.88, "asymmetry": 0.03, "isotope": "17O", "quadrupole_coupling_size_MHz": 5.5, "highest_NQR_line_MHz": 1.65}, "O10": {"Vzz_1e21_V_per_m2": 9.18, "asymmetry": 0.08, "isotope": "17O", "quadrupole_coupling_size_MHz": 5.68, "highest_NQR_line_MHz": 1.7}, "O11": {"Vzz_1e21_V_per_m2": 8.55, "asymmetry": 0.19, "isotope": "17O", "quadrupole_coupling_size_MHz": 5.29, "highest_NQR_line_MHz": 1.58}, "O12": {"Vzz_1e21_V_per_m2": 14.9, "asymmetry": 0.25, "isotope": "17O", "quadrupole_coupling_size_MHz": 9.22, "highest_NQR_line_MHz": 2.73}, "O13": {"Vzz_1e21_V_per_m2": 15.1, "asymmetry": 0.23, "isotope": "17O", "quadrupole_coupling_size_MHz": 9.33, "highest_NQR_line_MHz": 2.77}, "O14": {"Vzz_1e21_V_per_m2": 8.82, "asymmetry": 0.04, "isotope": "17O", "quadrupole_coupling_size_MHz": 5.46, "highest_NQR_line_MHz": 1.64}, "O15": {"Vzz_1e21_V_per_m2": 9.15, "asymmetry": 0.12, "isotope": "17O", "quadrupole_coupling_size_MHz": 5.67, "highest_NQR_line_MHz": 1.69}, "O16": {"Vzz_1e21_V_per_m2": 13.9, "asymmetry": 0.38, "isotope": "17O", "quadrupole_coupling_size_MHz": 8.59, "highest_NQR_line_MHz": 2.51}, "O17": {"Vzz_1e21_V_per_m2": 8.78, "asymmetry": 0.08, "isotope": "17O", "quadrupole_coupling_size_MHz": 5.43, "highest_NQR_line_MHz": 1.63}, "O18": {"Vzz_1e21_V_per_m2": 8.99, "asymmetry": 0.14, "isotope": "17O", "quadrupole_coupling_size_MHz": 5.56, "highest_NQR_line_MHz": 1.66}, "O19": {"Vzz_1e21_V_per_m2": 14.1, "asymmetry": 0.29, "isotope": "17O", "quadrupole_coupling_size_MHz": 8.72, "highest_NQR_line_MHz": 2.58}, "O20": {"Vzz_1e21_V_per_m2": 14.6, "asymmetry": 0.23, "isotope": "17O", "quadrupole_coupling_size_MHz": 9.03, "highest_NQR_line_MHz": 2.68}, "O21": {"Vzz_1e21_V_per_m2": 14.6, "asymmetry": 0.34, "isotope": "17O", "quadrupole_coupling_size_MHz": 9.02, "highest_NQR_line_MHz": 2.65}, "O22": {"Vzz_1e21_V_per_m2": 8.15, "asymmetry": 0.4, "isotope": "17O", "quadrupole_coupling_size_MHz": 5.04, "highest_NQR_line_MHz": 1.47}}}, "structure": {"cell": {"a": 9.145, "b": 9.193, "c": 10.672, "alpha": 109.17, "beta": 108.31, "gamma": 90.44}, "sites": [["Co", "2i", 0.2267, 0.2722, 0.0015], ["Co", "2i", 0.2566, 0.7803, 0.5195], ["P", "2i", 0.0887, 0.4491, 0.2546], ["P", "2i", 0.0953, 0.9038, 0.2589], ["P", "2i", 0.0947, 0.2294, 0.4131], ["P", "2i", 0.2399, 0.5749, 0.8885], ["P", "2i", 0.2608, 0.9162, 0.0555], ["P", "2i", 0.4147, 0.1072, 0.7857], ["P", "2i", 0.4338, 0.2467, 0.5731], ["P", "2i", 0.4437, 0.587, 0.7279], ["O", "2i", 0.0307, 0.7572, 0.5289], ["O", "2i", 0.0564, 0.1931, 0.8061], ["O", "2i", 0.0762, 0.0858, 0.2774], ["O", "2i", 0.0899, 0.5242, 0.7541], ["O", "2i", 0.0793, 0.3347, 0.1162], ["O", "2i", 0.1351, 0.369, 0.3738], ["O", "2i", 0.1808, 0.8607, 0.1427], ["O", "2i", 0.1878, 0.5993, 0.3213], ["O", "2i", 0.1921, 0.0337, -0.001], ["O", "2i", 0.208, 0.9103, 0.395], ["O", "2i", 0.2426, 0.5128, 0.9989], ["O", "2i", 0.2509, 0.2278, 0.5315], ["O", "2i", 0.2613, 0.7591, 0.9351], ["O", "2i", 0.2926, 0.978, 0.6911], ["O", "2i", 0.3161, 0.6389, 0.6342], ["O", "2i", 0.3729, 0.5261, 0.8265], ["O", "2i", 0.3894, 0.2349, 0.9013], ["O", "2i", 0.4068, 0.3152, 0.1865], ["O", "2i", 0.4346, 0.9693, 0.1489], ["O", "2i", 0.4842, 0.4249, 0.6367], ["O", "2i", 0.4868, 0.1861, 0.6983], ["O", "2i", 0.5032, 0.8246, 0.54]], "relaxed_in": "r²SCAN+U (U = 2.3 eV on Co)", "starting_structure": "a calculated one from the Alexandria database"}, "ground_state": {"method": "r²SCAN+U", "program": "dft", "energy_above_hull_meV_per_atom": 0, "magnetic_order": "ferromagnetic", "kind_of_order_is_decided_in_this_method": false}, "notes_on_the_results": {"notes": ["By Löwdin's projections, Co1's d orbitals hold 7.17 electrons, and dxy + dx²−y² − (dxz + dyz)/2 − dz² is +0.30, with z along the axis of Vzz; Co2's d orbitals hold 7.18 electrons, and dxy + dx²−y² − (dxz + dyz)/2 − dz² is +0.31, with z along the axis of Vzz. These counts move charge from anions to cations, so they compare only between sites with like neighbours, and to about 0.03 electron. A positive imbalance makes Vzz more positive, but uneven p orbitals, which aren't counted, often outweigh it.", "The remaining notes are on the crystal's structure and ground state.", "The magnetic order is undecided, since the lowest states are too close to rank with confidence.", "The electrons with a U may settle in several states, and this is the lowest that a search found in this cell."]}, "run_times": {"this_property": ["r²SCAN+U single point with electric field gradients (64 atoms, 48 k-points, spin-polarised): 3.8 min on 16 vCPUs (Intel Xeon).", "r²SCAN+U single point (64 atoms, 48 k-points, spin-polarised): 5.6 min on 16 vCPUs (Intel Xeon).", "Together these used 2.5 vCPU-hours."]}}